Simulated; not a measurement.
{"formula": "Pd5Ag2Au4", "space_group": "P-1", "property": "relaxed structure and formation energy", "method": {"name": "r²SCAN", "program": "dft", "known_error": "On alloys and other crystals with few anions or none in our tests, it missed measured formation enthalpies by 0.05 eV per atom and volumes by 1.5% on average. Its competing phases and elements may have used any of our builds. Put on one zero, their energies agreed within 0.13 meV per atom in nine of ten, but about one magnetic run in fifty ended in another state."}, "notes": ["A learned potential took the relaxation's first steps, and DFT finished it. No distortion of lower symmetry was looked for, except any that an order of spins or orbitals brings, so the crystal may be unstable against one.", "The values with spin–orbit coupling rest on a further run, with no atom moved. All the others leave it out.", "The hull is built from a list of measured and predicted phases of these elements, in the same method. Most of those were relaxed by a learned potential and then loosely by DFT, which in a few left the potential's cell as it was.", "In our tests the cohesive energies of 22 transition metals missed by 0.4 eV per atom on average, and a compound carries its elements' errors in proportion.", "The states at the Fermi level are averaged over about 0.1 eV.", "A label such as Pd1 counts that element's sites, in the structure's order.", "The formation energy is relative to fcc Pd (ferromagnetic in r²SCAN, unlike the real metal; the moments lower that metal by about 10 meV per Pd atom), fcc Ag and fcc Au.", "Our list of phases has no other structure of this formula, so none was compared."], "structure": {"cell": {"a": 4.914, "b": 4.942, "c": 7.5, "alpha": 89.78, "beta": 83.9, "gamma": 80.2}, "sites": [["Pd", "1a", 0, 0, 0], ["Pd", "2i", 0.2712, 0.4516, 0.9101], ["Pd", "2i", 0.3639, 0.2728, 0.5467], ["Ag", "2i", 0.0922, 0.8148, 0.6357], ["Au", "2i", 0.1831, 0.6356, 0.2702], ["Au", "2i", 0.4598, 0.0909, 0.1823]], "relaxed_in": "r²SCAN", "before_relaxation": {"source": "a calculated one from the Alexandria database", "space_group": "P-1", "cell": {"a": 4.951, "b": 4.993, "c": 7.597, "alpha": 89.87, "beta": 83.8, "gamma": 80.05}, "sites": [["Pd", "1a", 0, 0, 0], ["Pd", "2i", 0.2704, 0.4526, 0.9106], ["Pd", "2i", 0.3643, 0.2728, 0.5472], ["Ag", "2i", 0.0922, 0.8151, 0.6358], ["Au", "2i", 0.1835, 0.635, 0.2703], ["Au", "2i", 0.4595, 0.0904, 0.1821]]}}, "values": {"formation_energy_eV_per_atom": -0.114, "energy_above_hull_meV_per_atom": 0, "cohesive_energy_eV_per_atom": 3.74, "band_gap_eV": 0.0, "states_at_fermi_level_per_eV_per_atom": 0.33, "unenhanced_sommerfeld_coefficient_mJ_per_K2_per_mol_of_atoms": 0.79, "density_g_per_cm3": 14.29, "volume_Å3_per_atom": 16.22, "magnetic_order": "none", "formation_energy_with_spin_orbit_eV_per_atom": -0.119, "band_gap_with_spin_orbit_eV": 0.0, "states_at_fermi_level_with_spin_orbit_per_eV_per_atom": 0.35, "dimensions_of_bonding": 3, "is_polar": false, "nearest_neighbours_Å": {"Ag–Au": 2.81, "Pd–Au": 2.82}, "neighbours": {"Pd1": "6 Au (4 at 2.82 and 2 at 2.86 Å), 4 Pd (2 at 2.83 and 2 at 2.86 Å) and 2 Ag at 2.85 Å [cuboctahedron]", "Pd2": "6 Au at 2.82 to 2.85 Å, 5 Pd at 2.82 to 2.86 Å and 1 Ag at 2.84 Å [cuboctahedron]", "Pd3": "5 Au (1 at 2.82, 1 at 2.84 and 3 at 2.85 Å), 4 Ag (1 at 2.83, 2 at 2.84 and 1 at 2.86 Å) and 3 Pd (1 at 2.83 and 2 at 2.85 Å) [cuboctahedron]", "Ag": "5 Au at 2.81 to 2.88 Å, 6 Pd at 2.83 to 2.86 Å and 1 Ag at 2.85 Å [cuboctahedron]", "Au1": "7 Pd (3 at 2.82, 2 at 2.84 and 2 at 2.85 Å), 3 Ag (1 at 2.84, 1 at 2.85 and 1 at 2.88 Å) and 2 Au at 2.85 and 2.86 Å [cuboctahedron]", "Au2": "2 Ag at 2.81 and 2.87 Å, 7 Pd at 2.82 to 2.86 Å and 3 Au (2 at 2.85 and 1 at 2.86 Å) [cuboctahedron]"}, "lowest_mixture_of_other_formulas": [{"formula": "Pd2AgAu", "space_group": "Imma", "share_of_atoms": 0.545, "formation_energy_eV_per_atom": -0.104, "structure_is_by_analogy": true}, {"formula": "Pd2AgAu3", "space_group": "Fddd", "share_of_atoms": 0.273, "formation_energy_eV_per_atom": -0.126, "structure_is_from": "Alexandria"}, {"formula": "PdAu", "space_group": "I4_1/amd", "share_of_atoms": 0.182, "formation_energy_eV_per_atom": -0.111, "structure_is_from": "our own calculations"}], "energy_above_that_mixture_meV_per_atom": -3}, "notes_on_the_results": {"notes": ["The relaxed crystal is itself among the listed phases, one from Alexandria.", "No lower state came from starting with parallel spins."]}, "run_times": {"relaxation_and_ground_state": ["The learned potential PET-MAD, first guess at the structure, which DFT may not use (11 atoms): 15 s on 4 vCPUs (AMD EPYC).", "r²SCAN single point (11 atoms, 60 k-points, spin-polarised): 20 s on 4 vCPUs (AMD EPYC).", "r²SCAN single point, 4 runs (11 atoms): from 10 s (196 k-points, spin-polarised, light settings) to 23 s (540 k-points) on 16 vCPUs (AMD EPYC), summing to 55 s.", "r²SCAN relaxation (11 atoms, 224 k-points, 5 steps): 22 s on 16 vCPUs (AMD EPYC).", "r²SCAN single point with band energies (11 atoms, 240 k-points, bands at 621 k-points): 29 s on 16 vCPUs (AMD EPYC).", "r²SCAN single point with density of states (11 atoms, 108 k-points, 864-point k-mesh for the density of states): 10 s on 16 vCPUs (AMD EPYC).", "r²SCAN+SOC single point with density of states (11 atoms, 108 k-points, 864-point k-mesh for the density of states): 88 s on 16 vCPUs (AMD EPYC).", "Together these used 57 vCPU-minutes."]}}